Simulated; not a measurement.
{"formula": "IrAs3", "space_group": "Im-3", "property": "the elastic constants, and the bulk, shear and Young's moduli", "method": {"name": "small strains, starting from the crystal as relaxed in revPBE+D3", "program": "our DFT code", "run_in": "revPBE+D3", "as_run": ["Our DFT code strained the relaxed crystal, in revPBE+D3."], "in_general": "The cell is strained slightly along each independent direction, its atoms are relaxed, and the elastic constants are read from the stresses, in the ground state's own method and magnetic order. The moduli are Hill's means for a dense polycrystal at 0 K. They say how a perfect crystal gives at first, and nothing of when it yields or breaks. Our DFT code, VASP or ABINIT gives the forces and stresses, and our own scripts fit the constants to them. Outside our DFT code they also relax the atoms, and they correct VASP's stress for its cutoff."}, "notes": ["Our DFT code strained the relaxed crystal, in revPBE+D3."], "values": {"bulk_modulus_in_GPa": 147, "shear_modulus_in_GPa": 91, "Young's_modulus_in_GPa": 226}, "structure": {"cell": {"a": 8.455}, "sites": [["Ir", "8c", 0.25, 0.25, 0.25], ["As", "24g", 0, 0.1453, 0.3485]], "relaxed_in": "revPBE+D3", "starting_structure": "a measured one from the Crystallography Open Database"}, "notes_on_the_results": {"notes": ["Elastic constants in GPa (atoms relaxed under strains of about 1%): C₁₁ = 281, C₁₂ = 79.7, C₄₄ = 85.1.", "A polycrystal, by Hill's mean: bulk modulus 147 GPa, shear modulus 90.9 GPa, Young's modulus 226 GPa, Poisson's ratio 0.24."]}, "run_times": {"this_calculation": ["Our DFT code, revPBE+D3 relaxation in a fixed cell for the elastic constants, 2 runs (16 atoms, 10×10×10 k-mesh, 5 steps): 2.2 to 2.5 min each on 16 vCPUs (AMD EPYC)."]}}